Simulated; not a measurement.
{"formula": "VSe2", "space_group": "R-3m", "property": "band gap", "method": {"name": "HSE06, without phonons or spin–orbit coupling", "program": "dft", "known_error": "In our tests HSE06 left no gap in two magnets that are measured to have one of about 1 eV or more."}, "notes": ["The calculation keeps the crystal's symmetry, so it could miss a gap that needs orbitals or charges to order, or atoms to pair.", "The remaining notes are on the crystal's structure and ground state.", "Without a U, r²SCAN+rVV10 can turn an insulating sulfide or selenide with moments into a metal, as r²SCAN did GaV₄S₈ in our tests, though most such metals had no gap in HSE06 either.", "r²SCAN+rVV10 can give a metal moments that are too large, or that the real one lacks, and can choose the wrong order."], "caution": "The crystal's structure or ground state is in some doubt; see the notes after the results.", "values": {"band_gap_eV": 0.0}, "structure": {"cell": {"a": 3.397, "c": 18.897}, "sites": [["V", "3a", 0, 0, 0], ["Se", "6c", 0, 0, 0.252]], "relaxed_in": "r²SCAN+rVV10", "starting_structure": "a calculated one from the Alexandria database"}, "ground_state": {"method": "r²SCAN+rVV10", "program": "dft", "energy_above_hull_meV_per_atom": 17, "band_gap_eV": 0.0, "magnetic_order": "ferromagnetic", "kind_of_order_is_decided_in_this_method": false}, "notes_on_the_results": {"notes": ["It isn't counted as a half-metal in HSE06: the majority spin has a gap of 0.85 eV, but the Fermi level lies at or beyond its upper edge.", "The remaining notes are on the crystal's structure and ground state.", "Another structure of this formula, one built by analogy with a form of TaSe₂, in space group R3m, lies 11 meV per atom below the crystal.", "Another structure of this formula, one from the Materials Project in space group P-3m1, lies 6 meV per atom below the crystal.", "The magnetic order is undecided, since the lowest states are too close to rank with confidence."]}, "run_times": {"this_property": ["HSE06 single point with band energies (3 atoms, 256 k-points, bands at 3 k-points, spin-polarised): 19 s on 16 vCPUs (AMD EPYC).", "PBEsol+U single point (3 atoms, 49 k-points, spin-polarised): 1 s on 4 vCPUs (AMD EPYC).", "PBEsol+U search for the lowest filling of the orbitals (3 atoms, 49 k-points, spin-polarised, light settings): 7 s on 4 vCPUs (AMD EPYC).", "PBEsol+U single point, 5 runs (3 atoms, 49 k-points, spin-polarised): 3 to 5 s each on 4 vCPUs (AMD EPYC), summing to 23 s.", "HSE06 single point with band energies (3 atoms, 256 k-points, bands at 3 k-points, spin-polarised): 77 s on 16 vCPUs (Intel Xeon).", "Together these used 28 vCPU-minutes."]}}